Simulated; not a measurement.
{"series": "Single impacts of Ar at 50 eV on a monolayer of MoS₂, at 30° from the normal", "what_changes": "the aim, and with it the azimuth", "about": "These values are gathered from the members' own records, and the series may have further members that aren't given here. A pair of members is compared in the methods that have both. The methods disagree on it if two put it in opposite orders, each by more than any stated margin, and it's otherwise too close to tell if one is within that margin. Signs are counted likewise. A percentage is null where the mean size is within the margin. Agreement between methods doesn't show that they're right.", "quantities": [{"quantity": "the share of its energy that the projectile takes away, in %", "methods_and_checks": ["Each value is from one trajectory of a neutral atom into a slab at rest, by Born–Oppenheimer dynamics in VASP in the functional that is named. It hasn't been checked against measurements. The periodic cells are small, which can change what leaves and the damage. Such cells were tested against much larger ones with Ar, on a learned potential. Where either cell lost an atom off its top, both lost as many in about 70%. The counts of broken bonds differed by 28% of their mean. Bonds are judged by distance."], "members": [{"member": "point 1 of an evenly scattered sequence", "note": "In r²SCAN: The Ar is reflected, and keeps 5.49 eV (11.0% of its energy). Nothing else leaves within 703 fs. Once relaxed, atoms of the slab that have moved by over 1 Å: 3 S (the deepest began level with the host's top), of which 1 took a like atom's place. The furthest move is 5.73 Å. Bonds between its remaining atoms that are broken: 8 Mo–S. New ones: 2 Mo–S and 2 S–S (1.93 to 2.42 Å). Its own record lists a doubt.", "r²SCAN": 11.0}, {"member": "point 2 of an evenly scattered sequence", "note": "In r²SCAN: The Ar is reflected, and keeps 3.41 eV (6.8% of its energy). Knocked out through the back: S and S₂. Once relaxed, atoms of the slab that have moved by over 1 Å: none. The furthest move is 0.23 Å. Bonds between its remaining atoms that are broken: none. New ones: 3 Mo–Mo (2.82 to 2.87 Å). Its own record lists a doubt.", "r²SCAN": 6.8}]}, {"quantity": "the projectile's greatest depth beneath the host's highest atom, in Å", "methods_and_checks": ["Each value is from one trajectory of a neutral atom into a slab at rest, by Born–Oppenheimer dynamics in VASP in the functional that is named. It hasn't been checked against measurements."], "members": [{"member": "point 1 of an evenly scattered sequence", "note": "Its own record lists a doubt.", "r²SCAN": 0.11}, {"member": "point 2 of an evenly scattered sequence", "note": "Its own record lists a doubt.", "r²SCAN": -0.66}]}, {"quantity": "the greatest kinetic energy of any of the slab's atoms, in eV", "methods_and_checks": ["Each value is from one trajectory of a neutral atom into a slab at rest, by Born–Oppenheimer dynamics in VASP in the functional that is named. It hasn't been checked against measurements."], "members": [{"member": "point 1 of an evenly scattered sequence", "note": "Its own record lists a doubt.", "r²SCAN": 10.57}, {"member": "point 2 of an evenly scattered sequence", "note": "Its own record lists a doubt.", "r²SCAN": 25.97}]}, {"quantity": "the potential energy at the step with the greatest force on the projectile, in eV", "methods_and_checks": ["Single points in VASP on structures from one r²SCAN trajectory for each member, counted from the slab at rest and the projectile far away. All the methods share those structures, and what an impact leaves is partly chance, so their agreement doesn't make a jump between members a trend. No such energy has been checked against a measurement."], "members": [{"member": "point 1 of an evenly scattered sequence", "note": "Its own record lists a doubt.", "r²SCAN": 29.57, "r²SCAN+rVV10": 29.38, "PBEsol": 27.7, "RPBE": 29.91}, {"member": "point 2 of an evenly scattered sequence", "note": "Its own record lists a doubt.", "r²SCAN": 22.23, "r²SCAN+rVV10": 22.06, "PBEsol": 21.34, "RPBE": 22.74}], "agreement": {"margin": 0.2, "all methods": {"on_each_member's_sign": {"agree": 2, "disagree": 0}, "on_each_pair's_order": {"agree": 1, "disagree": 0}}, "r²SCAN+rVV10 against r²SCAN": {"on_each_member's_sign": {"agree": 2, "disagree": 0}, "on_each_pair's_order": {"agree": 1, "disagree": 0}, "mean_difference": -0.18, "mean_absolute_difference_as_percent_of_the_mean_size": 0.7, "mean_absolute_difference_in_changes_between_members_as_percent_of_their_mean_size": 0.3}, "PBEsol against r²SCAN": {"on_each_member's_sign": {"agree": 2, "disagree": 0}, "on_each_pair's_order": {"agree": 1, "disagree": 0}, "mean_difference": -1.38, "mean_absolute_difference_as_percent_of_the_mean_size": 5.3, "mean_absolute_difference_in_changes_between_members_as_percent_of_their_mean_size": 13.4}, "RPBE against r²SCAN": {"on_each_member's_sign": {"agree": 2, "disagree": 0}, "on_each_pair's_order": {"agree": 1, "disagree": 0}, "mean_difference": 0.425, "mean_absolute_difference_as_percent_of_the_mean_size": 1.6, "mean_absolute_difference_in_changes_between_members_as_percent_of_their_mean_size": 2.3}}}, {"quantity": "the lasting energy of the relaxed slab and of all that left it, in eV", "methods_and_checks": ["Single points in VASP on structures from one r²SCAN trajectory for each member, counted from the slab at rest and the projectile far away. All the methods share those structures, and what an impact leaves is partly chance, so their agreement doesn't make a jump between members a trend. No such energy has been checked against a measurement. The periodic cells are small, which can change what leaves and the damage. Such cells were tested against much larger ones with Ar, on a learned potential. Where either cell lost an atom off its top, both lost as many in about 70%. The counts of broken bonds differed by 28% of their mean. Bonds are judged by distance."], "members": [{"member": "point 1 of an evenly scattered sequence", "note": "One k-point couples the damage to its periodic images, so each method's value includes +0.01 eV, by which a shifted 2×2 mesh changes r²SCAN's on the same structures. Its own record lists a doubt.", "r²SCAN": 8.04, "r²SCAN+rVV10": 8.19, "PBEsol": 8.25, "RPBE": 7.16}, {"member": "point 2 of an evenly scattered sequence", "note": "One k-point couples the damage to its periodic images, so each method's value includes +0.02 eV, by which a shifted 2×2 mesh changes r²SCAN's on the same structures. Its own record lists a doubt.", "r²SCAN": 12.57, "r²SCAN+rVV10": 13.23, "PBEsol": 13.9, "RPBE": 10.64}], "agreement": {"margin": 0.3, "all methods": {"on_each_member's_sign": {"agree": 2, "disagree": 0}, "on_each_pair's_order": {"agree": 1, "disagree": 0}}, "r²SCAN+rVV10 against r²SCAN": {"on_each_member's_sign": {"agree": 2, "disagree": 0}, "on_each_pair's_order": {"agree": 1, "disagree": 0}, "mean_difference": 0.405, "mean_absolute_difference_as_percent_of_the_mean_size": 3.9, "mean_absolute_difference_in_changes_between_members_as_percent_of_their_mean_size": 11.3}, "PBEsol against r²SCAN": {"on_each_member's_sign": {"agree": 2, "disagree": 0}, "on_each_pair's_order": {"agree": 1, "disagree": 0}, "mean_difference": 0.77, "mean_absolute_difference_as_percent_of_the_mean_size": 7.5, "mean_absolute_difference_in_changes_between_members_as_percent_of_their_mean_size": 24.7}, "RPBE against r²SCAN": {"on_each_member's_sign": {"agree": 2, "disagree": 0}, "on_each_pair's_order": {"agree": 1, "disagree": 0}, "mean_difference": -1.4, "mean_absolute_difference_as_percent_of_the_mean_size": 13.6, "mean_absolute_difference_in_changes_between_members_as_percent_of_their_mean_size": 23.2}}}]}